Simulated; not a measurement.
{"formula": "Na3Y2PaSe6", "space_group": "C2/m", "property": "Bader charges", "method": {"name": "r²SCAN+rVV10, with Bader's analysis of the density", "program": "our DFT code", "known_error": "In our tests on over 100 crystals, our DFT code's and VASP's mean charges of an element differed by 0.01 e in the median, and by about 0.3 e at most, in perchlorates, where our DFT code's match a calculation with all the electrons."}, "notes": ["A Bader charge is not an oxidation state: in a salt it's usually smaller, and in an alloy it also counts how the atoms share the space.", "Our own script averages the atoms' charges, and gives any maximum of the density on a bond between two like atoms of a non-metal or metalloid to those atoms.", "Electrons between the atoms, as in an electride, count as an atom's unless the density has a maximum there.", "The values leave out spin–orbit coupling.", "The remaining notes are on the crystal's structure and ground state.", "Few compounds of Pa have been made, so a missing competing phase is likelier than usual.", "A partly filled 5f shell has several states in r²SCAN, and a calculation can end in one that is up to 0.1 eV per atom above the lowest, with another gap and another ranking of the magnetic orders.", "r²SCAN puts the filled 5f levels of protactinium too high and the empty ones too low, which can close a gap.", "r²SCAN+rVV10 can give a metal moments that are too large, or that the real one lacks, and can choose the wrong order."], "caution": "The crystal's structure or ground state is in some doubt; see the notes after the results.", "values": {"mean_charges_e": {"Na": 0.86, "Y": 1.9, "Pa": 1.99, "Se": -1.39}, "mean_basin_volumes_Å3": {"Na": 9.4, "Y": 15.5, "Pa": 22.0, "Se": 37.2}}, "structure": {"cell": {"a": 7.134, "b": 12.375, "c": 7.296, "beta": 109.04}, "sites": [["Na", "2a", 0, 0, 0], ["Na", "4g", 0, 0.333, 0], ["Y", "4h", 0, 0.1656, 0.5], ["Pa", "2d", 0, 0.5, 0.5], ["Se", "4i", 0.2441, 0, 0.7378], ["Se", "8j", 0.2462, 0.3319, 0.7366]], "relaxed_in": "r²SCAN+rVV10", "starting_structure": "a calculated one from the Alexandria database"}, "ground_state": {"method": "r²SCAN+rVV10", "program": "our DFT code", "energy_above_hull_meV_per_atom": 32, "magnetic_order": "antiferromagnetic"}, "notes_on_the_results": {"notes": ["The remaining notes are on the crystal's structure and ground state.", "The ground state's moments on protactinium are the spins alone, without the orbital moments that spin–orbit coupling brings. The real moments on protactinium, and their order, may be quite different, or they may vanish."]}, "run_times": {"this_property": ["Our DFT code, r²SCAN+rVV10 single point with Bader charges (24 atoms, 144 k-points, spin-polarised): 2.8 min on 16 vCPUs (Intel Xeon)."]}}